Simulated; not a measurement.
{"formula": "CaMg2ZnF8", "space_group": "Cmmm", "property": "Seebeck coefficient against doping and temperature", "of": {"carriers": "holes"}, "method": {"name": "Boltzmann equation at a constant relaxation time, on r²SCAN's bands with spin–orbit coupling", "program": "The DFT code and BoltzTraP2 26.3.1", "known_error": "In our only tests with gaps over 1 eV in r²SCAN, on three oxides and TiCoSb, whose gaps reach 2.2 eV, it fell short of all 14 measured coefficients, typically by a third."}, "notes": ["BoltzTraP2 interpolated the bands from 244 k-points that symmetry leaves distinct, and misses further points near the edges by about 1 meV.", "Each mass is that of one parabolic band with as many holes and the same conductivity or Seebeck coefficient.", "The values without an axis are for grains of all orientations side by side.", "While one sign of carrier conducts, the coefficient depends on how the relaxation time changes with energy, and not on its length. The second set of values has scattering in proportion to the density of states, which in doped crystals missed measurements by more, nearly always falling short, and sometimes had the wrong sign.", "Doping only moves the Fermi level in the static crystal's bands, which is crude at 10²¹ per cm³. Phonon drag and polarons are left out, and whether the crystal can be so doped or so heated isn't calculated.", "The remaining notes are on the crystal's structure and ground state.", "The gap of a halide in r²SCAN is typically 25 to 35% too narrow, by our tests."], "caution": "Some of these results are doubtful; see the notes after them.", "structure": {"cell": {"a": 6.734, "b": 6.839, "c": 6.356}, "sites": [["Ca", "2a", 0, 0, 0], ["Mg", "4l", 0, 0.5, 0.2587], ["Zn", "2d", 0, 0, 0.5], ["F", "4i", 0, 0.3228, 0], ["F", "4j", 0, 0.3052, 0.5], ["F", "8o", 0.2081, 0, 0.2709]], "relaxed_in": "r²SCAN", "starting_structure": "a calculated one from the Alexandria database"}, "values": {"net_doping_per_cm3": [1e+18, 1e+19, 1e+20, 1e+21], "seebeck_coefficient_microvolt_per_K": {"300 K": [810, 611, 413, 214], "600 K": [865, 666, 468, 270], "900 K": [890, 692, 494, 295]}, "seebeck_coefficient_with_scattering_by_density_of_states_microvolt_per_K": {"300 K": [796, 598, 400, 204], "600 K": [910, 712, 514, 321], "900 K": [951, 752, 554, 357]}, "seebeck_coefficient_by_axis_microvolt_per_K": {"a": {"300 K": [838, 640, 441, 240], "600 K": [855, 657, 458, 256], "900 K": [860, 661, 462, 261]}, "b": {"300 K": [803, 605, 406, 208], "600 K": [869, 670, 472, 275], "900 K": [899, 701, 503, 304]}, "c": {"300 K": [826, 627, 429, 228], "600 K": [848, 649, 451, 249], "900 K": [855, 656, 458, 256]}}, "conductivity_over_relaxation_time_1e18_per_ohm_m_s": {"300 K": [0.0067, 0.067, 0.67, 6.4], "600 K": [0.0046, 0.046, 0.46, 4.4], "900 K": [0.0037, 0.037, 0.37, 3.6]}, "conductivity_over_relaxation_time_by_axis_1e18_per_ohm_m_s": {"a": {"300 K": [0.0026, 0.026, 0.26, 2.6], "600 K": [0.002, 0.02, 0.2, 1.9], "900 K": [0.0014, 0.014, 0.14, 1.4]}, "b": {"300 K": [0.016, 0.16, 1.6, 15], "600 K": [0.011, 0.11, 1.0, 10], "900 K": [0.0088, 0.088, 0.88, 8.6]}, "c": {"300 K": [0.002, 0.02, 0.2, 1.9], "600 K": [0.0014, 0.014, 0.14, 1.3], "900 K": [0.00097, 0.0097, 0.096, 0.92]}}, "fermi_level_below_the_valence_band_top_eV": {"300 K": [-0.19, -0.14, -0.08, -0.01], "600 K": [-0.44, -0.32, -0.2, -0.07], "900 K": [-0.69, -0.51, -0.33, -0.15]}, "conductivity_mass_in_electron_masses": {"300 K": [4.2, 4.2, 4.2, 4.4], "600 K": [6.1, 6.1, 6.1, 6.4], "900 K": [7.5, 7.5, 7.5, 7.7]}, "seebeck_mass_in_electron_masses": {"300 K": [12, 12, 12, 11], "600 K": [8.9, 8.9, 8.8, 8.6], "900 K": [7.2, 7.2, 7.2, 7.0]}, "highest_power_factor_over_relaxation_time_1e10_W_per_m_K2_s": {"300 K": 29, "600 K": 32, "900 K": 32}, "doping_at_that_power_factor_per_cm3": {"300 K": 1e+21, "600 K": 1e+21, "900 K": 1e+21}, "seebeck_coefficient_at_that_power_factor_microvolt_per_K": {"300 K": 214, "600 K": 270, "900 K": 295}, "gap_of_these_bands_eV": 6.47}, "ground_state": {"method": "r²SCAN", "program": "dft", "energy_above_hull_meV_per_atom": 46, "magnetic_order": "none"}, "notes_on_the_results": {"notes": ["The bands have a gap of 6.47 eV, against a gap of 6.48 eV without spin–orbit coupling.", "Within 0.3 eV of their top, the valence bands have maxima at the zone-boundary point k = (0.5, 0.5, 0) (one valley), at a point near k = (0.01, 0.54, 0.5) (2 valleys, 0.02 eV lower) and at the zone-boundary point k = (0.5, 0.5, 0) (2 valleys, 0.09 eV lower). Here k is in the reciprocal axes of the conventional cell. Valleys with a barrier of under 15 meV between them count as one.", "The highest power factor is sought among the dopings of 10¹⁷ to 10²¹ per cm³ that give the coefficient the carriers' own sign, and leave the Fermi level within 0.5 eV of the gap. At 300, 600 and 900 K it is still rising at one of those limits."]}, "run_times": {"this_property": ["r²SCAN+SOC single point with band energies, 3 runs (12 atoms, 72 k-points): from 10 s (bands at 25 k-points) to 41 s (bands at 204 k-points) on 16 vCPUs (Intel Xeon), summing to 68 s.", "BoltzTraP2, band interpolation and Boltzmann transport (12 atoms, 9 bands, 244 irreducible k-points): 4 s on 4 vCPUs (AMD EPYC).", "BoltzTraP2, band interpolation and search for valleys (12 atoms, 9 bands, 244 irreducible k-points): 2 s on 4 vCPUs (AMD EPYC).", "Together these used 19 vCPU-minutes."]}}